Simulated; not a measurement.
{"formula": "Ni2Pt9Au", "space_group": "P4/mmm", "property": "Mössbauer parameters", "of": {"nucleus": "197Au"}, "method": {"name": "r²SCAN", "program": "dft", "known_error": "Those of linear gold(I) were 11 to 38% too small, and those of square-planar gold(III) up to 1.9 mm/s off, most of all where the measured one is near zero. These runs use the DFT code's usual PAW data, as the ground state did."}, "notes": ["The hyperfine field rests on the calculated magnetic order, leaves out its orbital and dipolar parts, which can be as large, and isn't given as a value. It has hardly been tested at this nucleus, and may be several times off.", "Spin–orbit coupling is left out, which can move the gradients at and beside Pt and Au. In our tests it moved some heavy elements' by next to nothing, and Bi's in Bi₂Se₃ by over half.", "The gradients are those of the magnetic state, whose order, uneven filling of the orbitals or slight distortion can give a site a gradient or an asymmetry that the structure's symmetry forbids.", "The remaining notes are on the crystal's structure and ground state.", "r²SCAN can give a metal moments that are too large, or that the real one lacks, and can choose the wrong order."], "values": {"sites": {"Au": {"isomer_shift_mm_per_s": null, "quadrupole_splitting_mm_per_s": 0.25, "Vzz_1e21_V_per_m2": 2.31, "asymmetry": 0, "Vzz_axis": "along c", "contact_hyperfine_field_T": null}}}, "structure": {"cell": {"a": 3.892, "c": 11.724}, "sites": [["Ni", "2g", 0, 0, 0.3364], ["Pt", "1c", 0.5, 0.5, 0], ["Pt", "2e", 0, 0.5, 0.5], ["Pt", "2h", 0.5, 0.5, 0.3389], ["Pt", "4i", 0, 0.5, 0.1774], ["Au", "1a", 0, 0, 0]], "relaxed_in": "r²SCAN", "starting_structure": "a calculated one from the Alexandria database"}, "ground_state": {"method": "r²SCAN", "program": "dft", "energy_above_hull_meV_per_atom": 34, "magnetic_order": "antiferromagnetic"}, "notes_on_the_results": {"notes": ["The parameters are for atoms at rest. Velocities are for the γ ray of 77.3 keV. The splitting has the sign of eQVzz, for the ground level's tabulated quadrupole moment Q of +547 mb (Stone, IAEA, INDC(NDS)-0833, 2021).", "At Au the isomer shift comes out as −0.08 mm/s.", "At Au the calculation gives a contact hyperfine field of zero.", "By Löwdin's projections in the DFT code, Au's d orbitals hold 9.66 electrons, and dxy + dx²−y² − (dxz + dyz)/2 − dz² is −0.02, with z along the axis of Vzz. These counts move charge from anions to cations, so they compare only between sites with like neighbours, and to about 0.03 electron. A positive imbalance makes Vzz more positive, but uneven p orbitals, which aren't counted, often outweigh it.", "The isomer shift is against a source in Pt, from the density at the nucleus by a straight line that is fitted to the measured shifts of 12 sites. It misses those by nearly a fifth of their range, so the shift isn't given as a value."]}, "run_times": {"this_property": ["r²SCAN single point with electric field gradients (24 atoms, 512 k-points, spin-polarised): 8.0 min on 16 vCPUs (Intel Xeon).", "r²SCAN single point with electric field gradients on a coarser k-mesh as a check (24 atoms, 294 k-points, spin-polarised): 4.0 min on 16 vCPUs (Intel Xeon).", "r²SCAN single point (24 atoms, 294 k-points, spin-polarised): 1.7 min on 16 vCPUs (AMD EPYC).", "Together these used 3.6 vCPU-hours."]}}